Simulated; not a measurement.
{"what": "the S 2p XPS line, atom by atom", "series": ["the S 2p line in this stack, by the atom's bonds and depth, with typical atoms of the commonest and the most unlike bondings"], "stack": "h-BN on monolayer MoS₂", "model": "The clean cell has 330 atoms and is 11.4 × 19.8 Å in the plane. It repeats 6 Å of monolayer MoS₂ and 10 Å of h-BN, with no vacuum. The periodic stack alternates unstrained monolayer MoS₂ with three layers of h-BN, which are turned to fit its cell and compressed by about 0.3%. No bond crosses the van der Waals gaps. Its atoms and its period were relaxed in r²SCAN+rVV10, from one relative shift of the layers.", "method": "XPS binding energies by ΔSCF in VASP 6.6.1, with plane waves to 420 eV and PAW potentials, in the screened hybrid HSE06, the meta-GGA r²SCAN and the GGA PBEsol, each self-consistent. A binding energy is the total energy with one core electron taken from one atom, less the ground state's, with the atoms held. The valence electrons relax about the hole. The hole is spherical and has no spin, and the other core electrons are frozen, so there are no multiplets, spin–orbit splittings, satellites or widths. The structures were relaxed beforehand in our DFT code's HSE06 with D3(BJ). The runs have the one k-point (¼, ¼, ¼). The electron leaves the cell, and the hole's periodic images are removed by this study's own solution of Komsa and Pasquarello's model, with the layers' calculated optical permittivities. That leaves a lone hole at its nearest interface, with the thick layer on each side going on for ever, and with any layer of under 8.5 Å between them as it is. No layer has free carriers. That model has 0.5 Å of vacuum on each side of the monolayer, which best fitted the calculated potential about holes in such stacks. The PAW files are B_GW, Mo_sv, N and S_GW. VASP's warning from BRMIX comes once, as a charged cell's run starts from neutral atoms' densities, and is harmless there. Where mixing didn't settle, a run went on by direct minimisation, and any error from FEXCP is that first try's.", "known_errors": "Against measurements, this study's HSE06 values (r²SCAN's at metals) were off on average by 0.32 eV (28.4%) in 55 shifts of atoms at interfaces or defects (with the right sign in 50 of the 51 of 0.3 eV or more), 0.33 eV (12.1%) in 16 shifts between layers (with the right sign in 16 of the 16 of 0.3 eV or more) and 0.42 eV (42% of a typical shift of 1 eV) in 38 lines counted from another element's or from a metal's Fermi level. Our marks are 25% with nine right signs in ten for each of the first two groups, and 0.5 eV for the third. By those, the first misses. Without GeO₂'s values, whose miss led us to change Ge's PAW file, the first group was 0.29 eV (26.6%) off, and the first misses. 49 more measured values have no calculated one. A measured peak's assignment to a bonding is itself often inferred, and some were measured on another shell, as Ga's and Ge's 3d. As a test of the frozen core, HSE06's shifts between gas molecules were set against all-electron ΔSCF in PySCF: S 2p was, on average over 2 shifts, 0.52 eV (7%) too large. In r²SCAN, a cell of twice the area moved six shifts in three clean stacks by up to 0.04 eV (4% of a shift of 1 eV), and a 4 × 4 mesh of k-points by up to 0.01. A shift between two layers includes this model's interface dipole. Its error can only be judged from the band offsets, which have the functional's own error too.", "conventions": "A shift is positive where the binding energy is higher, and counts from a layer's mean line in the clean stack: S 2p from that of the monolayer MoS₂. A mean line is that of the layer's regular inner atoms, with their mean initial state and the mean screening of up to three of them. A shift's initial-state part is that of the core's Kohn–Sham level in the ground state, and its final-state part is the rest, which comes from how the hole is screened. Each binding energy is calculated as a difference from the same line in a gas, and put on an absolute scale by the measured S 2p₃/₂ at 170.2 eV in H₂S (as given in Jolly, Lawrence Berkeley Laboratory report LBL-2565, 1974). A shift uses no measured value. The valence edge of monolayer MoS₂ is the lone sheet's, at the layer's middle in the clean stack, in each functional's own bands, and a crystal's includes spin–orbit coupling. Its distance from this cell's last filled level is our DFT code's, with r²SCAN's for PBEsol. A measurement from the Fermi level is higher by that level's height over the edge. An IAO charge is an atom's charge in our DFT code's intrinsic atomic orbitals, in HSE06, without the hole. Atoms keep their numbers in the clean stack. A depth counts from the plane that divides two layers, which an interface's own atoms can lie on either side of. Interface 1 is monolayer MoS₂ under h-BN. Interface 2 is monolayer MoS₂ over h-BN.", "mean_lines": [{"line": "S 2p", "layer": "monolayer MoS₂", "inner_atoms": 52, "of_which_a_hole_counts_in_the_mean": 1, "shift_eV": "the zero", "S 2p₃/₂ binding energy from the valence edge of monolayer MoS₂, eV": {"HSE06": 160.79, "r²SCAN": 161.03, "PBEsol": 161.33}, "standard_deviation_of_their_initial_state_shifts_in_PBEsol_eV": 0.0, "slope_of_the_layer's_initial_state_shifts_along_z_in_PBEsol_eV_per_nm": 0.0, "part of the line that is screening by the other layers, in the continuum model, eV": 0.14}], "atoms_with_a_hole": [{"atom": "S54", "place": "1.5 Å into the monolayer MoS₂ from interface 1", "bonds_angstrom": {"Mo65": 2.387, "Mo53": 2.389, "Mo68": 2.39}, "bond_angles_degrees": [83, 83, 83], "iao_charge": -0.19, "S 2p shift, eV": {"HSE06": 0.0, "r²SCAN": 0.0, "PBEsol": 0.0}, "parts_of_PBEsol's_shift_eV": {"initial_state": 0.0, "final_state": 0.0}}], "PBEsol's initial-state shifts of all the S atoms, with no hole": [{"layer": "monolayer MoS₂", "bonded_to": "three Mo", "atoms": 52, "mean_eV": 0.0, "range_eV": [0.0, 0.0]}], "median minutes for one hole on 32 CPUs, with each functional starting from the last one's orbitals": {"PBEsol": 5.2, "r²SCAN": 7.5, "HSE06": 39.8}, "run_times": ["single points of the ground state in VASP, in PBEsol, then r²SCAN, then HSE06 (330 atoms): 2,645 s on 32 vCPUs (AMD EPYC).", "single points with a core hole in VASP, in PBEsol, then r²SCAN, then HSE06 (330 atoms): 3,153 s on 32 vCPUs (AMD EPYC)."]}